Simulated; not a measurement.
{"formula": "MgBe2Te3", "space_group": "Cc", "property": "point defect", "of": {"defect": "interstitial Te"}, "method": {"name": "r²SCAN+rVV10 supercell at one k-point, searched from several starting structures in PBEsol, corrected for its size, and set against HSE06's band edges", "program": "VASP 6.6.1, with our DFT code for the band edges and the permittivity, and pydefect 0.10.1 for the correction"}, "notes": ["Charges from +4 to −2 were calculated, in a supercell of 48 atoms whose images lie 11.0 Å apart. There, at one mean-value k-point, away from Γ, VASP relaxed 23 defect structures with PBEsol, and then, with r²SCAN+rVV10, the best at each charge that the defect held. A relaxation stops, often at its first step in the second functional, once it is predicted to gain under 4 meV more in the first or 8 meV in the second, and that gain is counted. One that runs out of steps may have up to 50 meV left. The size correction (after Kumagai and Oba) uses a static permittivity of 8.2 to 8.3 by axis.", "The remaining notes are on the crystal's structure and ground state.", "The gap in r²SCAN+rVV10 is typically 20 to 30% too narrow, by our tests.", "With spin–orbit coupling a gap in r²SCAN+rVV10 is usually too narrow, so it needn't be nearer the real one than the gap without."], "caution": "Some of these results are doubtful; see the notes after them.", "structure": {"cell": {"a": 7.219, "b": 12.614, "c": 7.152, "beta": 108.58}, "sites": [["Mg", "4a", 0, 0.0862, 0], ["Be", "4a", 0.0011, 0.4165, 0.9937], ["Be", "4a", 0.497, 0.2427, 0.9929], ["Te", "4a", 0.3554, 0.3986, 0.0976], ["Te", "4a", 0.3602, 0.233, 0.6262], ["Te", "4a", 0.4034, 0.08, 0.1295]], "relaxed_in": "r²SCAN+rVV10", "starting_structure": "a calculated one from the Alexandria database"}, "values": {"host_band_gap_eV": 2.76, "stable_charges": [2, 1, 0, -1, -2], "transition_levels": [{"charges": "+2/+1", "above_valence_band_eV": 0.39, "below_conduction_band_eV": 2.37}, {"charges": "+1/0", "above_valence_band_eV": 0.52, "below_conduction_band_eV": 2.24}, {"charges": "0/-1", "above_valence_band_eV": 2.01, "below_conduction_band_eV": 0.75}, {"charges": "-1/-2", "above_valence_band_eV": 2.29, "below_conduction_band_eV": 0.47}], "formation_energy_with_fermi_level_at_valence_band_top_eV": {"+3": 2.45, "+2": 1.99, "+1": 2.38, "0": 2.9, "-1": 4.9, "-2": 7.19}, "formation_energy_with_fermi_level_in_mid_gap_eV": 2.9, "growth_for_these_energies": {"favours_the_defect": "most", "chemical_potentials_from_elements_at_0_K_eV": {"Te": -0.09}, "in_equilibrium_with": ["the phases into which the crystal would decompose, in its place", "solid MgTe from the Materials Project", "solid MgTe₂ from the Materials Project"]}, "opposite_growth": {"chemical_potentials_from_elements_at_0_K_eV": {"Te": -0.92}, "in_equilibrium_with": ["the phases into which the crystal would decompose, in its place", "elemental Be", "solid BeTe from the Materials Project"], "adds_to_formation_energy_eV": 0.83}, "unpaired_electrons": {"+2": 0, "+1": 1, "0": 0, "-1": 1, "-2": 0}, "capture_of_a_carrier": {"charge_before": -1, "captures": "hole", "zero_phonon_line_eV": 2.01, "relaxation_energy_eV": 0.4, "mean_phonon_energy_meV": null, "huang_rhys_factor": null, "classical_barrier_to_nonradiative_capture_eV": null, "emission_peak_if_radiative_eV": 1.61, "emission_width_at_300_K_eV": 0.36}}, "ground_state": {"method": "r²SCAN+rVV10", "program": "our DFT code", "energy_above_hull_meV_per_atom": 45, "magnetic_order": "none"}, "notes_on_the_results": {"notes": ["Aligned by the mean electrostatic potential, HSE06's valence-band top lies 0.28 eV below r²SCAN+rVV10's, and its conduction-band bottom 0.11 eV above r²SCAN+rVV10's, whose gap is 2.37 eV with the supercell's settings. These values leave out spin–orbit coupling, which narrows the ground state's gap by 0.26 eV. Unless it is said below, a deep level stays put while those edges move, so its depth changes by that edge's shift.", "At a charge of −2, it has 2 Be at 2.37 Å and 2 Mg at 2.64 to 3.22 Å, and 2 Te atoms have moved 0.7 to 1.0 Å away from it. At a charge of −1, with one unpaired electron and 64% of the atoms' spin on two Te, it has 2 Be at 2.37 to 2.44 Å and 2 Mg at 2.91 to 3.02 Å, and one Te atom has moved 1.4 Å away from it. At a charge of 0, it has 1 Be at 2.29 Å, 1 Te at 2.69 Å and 1 Mg at 2.82 Å, and one Te atom has moved 1.2 Å away from it. At a charge of +1, with one unpaired electron and 75% of the atoms' spin on two Te, it has 2 Te at 2.77 to 3.07 Å and 2 Mg at 2.88 to 2.97 Å, and one Mg atom has moved 1.8 Å away from it. At a charge of +2, it has 2 Mg at 2.84 to 3.21 Å and 3 Te at 2.86 to 3.07 Å, and one Mg atom has moved 2.1 Å away from it.", "These energies put the crystal 45 meV per atom above its competing phases of other formulas, so it is taken as level with them, which narrows the chemical potentials' range or fixes them. From its element at 0 K, whatever else that would form, it costs 0.09 eV less.", "At a charge of −1 the defect can capture a hole from the valence-band top, which frees 2.01 eV. The atoms then rearrange, by 20.5 amu^½ Å in mass-weighted distance, and give 0.40 eV to phonons, so the emission peaks at 1.61 eV. Of that relaxation, 0.06 eV is the correction for the cell's size, mostly for the ions' polarisation beyond it. The motion and its forces are only those within the cell. An atom moves by 1.5 Å or more, so that distance is too long if a like site lies nearer. By the forces that set off that motion, the phonons' mean energy is 32 meV, and so the Huang–Rhys factor is 12. That makes the band 0.26 eV wide at half its height in the cold, and 0.36 eV at 300 K. The two states' parabolas cross 1.6 eV up, which is the classical barrier to capture without light. Any error in HSE06's gap passes into these energies. One pair of parabolas doesn't describe so long a move, so the phonons' energy, the Huang–Rhys factor and the barrier can't be trusted. In our tests in GaN, this method's emission peaks were 0.15 to 0.9 eV too low.", "With the Fermi level at the valence-band top, the formation energy is 3.43 eV at a charge of +4. By these runs that charge is never stable, and in a larger cell the defect may not keep it.", "The size correction reaches 2.5 eV, so the energy at a charge of +3 is less sure. The charge +1 is stable by only 0.06 eV, which is within this method's error, so it may not be stable at all. Each charge's spin was chosen at a k-point that splits degenerate levels, and in PBEsol unless another came close there, so a higher one may be the true one. Only its likeliest places were calculated, so a lower one may have been missed. At a charge of +2 it has pushed one Mg so far that it may have taken that atom's site, and left that atom as the interstitial. The two may then cost less apart. Only the nearest neighbours are listed, so longer bonds may be left out. HSE06 often makes so wide a gap too narrow, by a few tenths of an eV or, in the widest, by over 2 eV, so levels may lie further from one edge or both than is given, and one just inside the true gap may be missed. The edges' error also passes into the formation energies of charged states, and of those with a shallow or localised carrier."], "on_the_method": {"known_error": "This sort of defect wasn't checked systematically, but donors' levels deeper than 0.1 eV were 0.4 eV from measured ones on average, and anion vacancies' 0.6 eV; formation energies were 0.5 eV off for Schottky and Frenkel pairs, nearly all in halides, and a like calculation of neutral oxygen vacancies was 0.8 eV off."}}, "run_times": {"this_property": ["Our DFT code, r²SCAN single point, 2 runs (12 atoms): 15 s (36 k-points) and 30 s (135 k-points) on 4 vCPUs (AMD EPYC).", "Our DFT code, r²SCAN single point with band energies (12 atoms, 36 k-points, bands at 79 k-points): 15 s on 16 vCPUs (AMD EPYC).", "Our DFT code, r²SCAN single point with band energies, 2 runs (12 atoms, 36 k-points): 17 s (bands at 8 k-points) and 21 s (bands at 20 k-points) on 4 vCPUs (AMD EPYC).", "Our DFT code, HSE06 single point with band energies (12 atoms, 36 k-points, bands at 1 k-point): 4.2 min on 16 vCPUs (Intel Xeon).", "Our DFT code, r²SCAN single point with band energies (12 atoms, 4×4×4 k-mesh, bands at 4 k-points): 16 s on 4 vCPUs (Intel Xeon 6975P-C).", "Our DFT code, r²SCAN DFPT Γ-point phonons, permittivity and Born charges with their ground state (12 atoms, 60 k-points, further k-points of its own for the field's response): 6.7 min on 4 vCPUs (Intel Xeon Platinum 8488C).", "pydefect, finite-size charge corrections, 34 runs: 2 to 4 s each on 4 vCPUs, summing to 74 s.", "Its runs, timed or not, include those on the perfect crystal, and any on an element, but not those behind its hull of competing phases."]}}